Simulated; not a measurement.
{"formula": "Ge(TeO3)2", "space_group": "P2_1/c", "property": "Seebeck coefficient against doping and temperature", "of": {"carriers": "holes"}, "method": {"name": "Boltzmann equation at a constant relaxation time, on r²SCAN's bands with spin–orbit coupling", "program": "The DFT code and BoltzTraP2 26.3.1"}, "notes": ["BoltzTraP2 interpolated the bands from 273 k-points that symmetry leaves distinct, and misses further points near the edges by about 2 meV.", "Each mass is that of one parabolic band with as many holes and the same conductivity or Seebeck coefficient.", "The values without an axis are for grains of all orientations side by side. In so low a symmetry the axes are the conductivity's principal ones, which are found anew at each doping and temperature.", "While one sign of carrier conducts, the coefficient depends on how the relaxation time changes with energy, and not on its length. The second set of values has scattering in proportion to the density of states, which in doped crystals missed measurements by more, nearly always falling short, and sometimes had the wrong sign.", "Doping only moves the Fermi level in the static crystal's bands, which is crude at 10²¹ per cm³. Phonon drag and polarons are left out, and whether the crystal can be so doped or so heated isn't calculated.", "The remaining notes are on the crystal's structure and ground state.", "The gap in r²SCAN is typically 20 to 30% too narrow, by our tests."], "caution": "Some of these results are doubtful; see the notes after them.", "values": {"net_doping_per_cm3": [1e+18, 1e+19, 1e+20, 1e+21], "seebeck_coefficient_microvolt_per_K": {"300 K": [661, 463, 268, 104], "600 K": [764, 566, 369, 181], "900 K": [822, 624, 426, 232]}, "seebeck_coefficient_with_scattering_by_density_of_states_microvolt_per_K": {"300 K": [600, 402, 206, 28], "600 K": [698, 500, 302, 110], "900 K": [759, 561, 363, 169]}, "seebeck_coefficient_by_axis_microvolt_per_K": {"best conducting": {"300 K": [649, 450, 255, 80], "600 K": [741, 543, 345, 184], "900 K": [819, 621, 423, 228]}, "second": {"300 K": [664, 466, 272, 113], "600 K": [768, 570, 372, 155], "900 K": [798, 600, 402, 208]}, "third": {"300 K": [687, 489, 296, 137], "600 K": [800, 602, 405, 217], "900 K": [859, 661, 463, 269]}}, "conductivity_over_relaxation_time_1e18_per_ohm_m_s": {"300 K": [0.0099, 0.098, 0.95, 6.6], "600 K": [0.0047, 0.047, 0.46, 3.8], "900 K": [0.0029, 0.029, 0.29, 2.6]}, "conductivity_over_relaxation_time_by_axis_1e18_per_ohm_m_s": {"best conducting": {"300 K": [0.014, 0.14, 1.3, 8.3], "600 K": [0.0057, 0.057, 0.55, 4.5], "900 K": [0.0034, 0.034, 0.34, 3.0]}, "second": {"300 K": [0.011, 0.11, 1.1, 7.5], "600 K": [0.0055, 0.054, 0.53, 4.3], "900 K": [0.0032, 0.032, 0.31, 2.7]}, "third": {"300 K": [0.0049, 0.049, 0.48, 4.0], "600 K": [0.0031, 0.03, 0.3, 2.7], "900 K": [0.0023, 0.023, 0.22, 2.1]}}, "fermi_level_below_the_valence_band_top_eV": {"300 K": [-0.14, -0.08, -0.02, 0.06], "600 K": [-0.36, -0.24, -0.12, 0.01], "900 K": [-0.6, -0.42, -0.24, -0.06]}, "conductivity_mass_in_electron_masses": {"300 K": [2.9, 2.9, 3.0, 4.3], "600 K": [6.0, 6.0, 6.1, 7.4], "900 K": [9.6, 9.6, 9.7, 11]}, "seebeck_mass_in_electron_masses": {"300 K": [3.7, 3.7, 3.7, 3.8], "600 K": [4.1, 4.1, 4.1, 4.1], "900 K": [4.2, 4.2, 4.2, 4.2]}, "highest_power_factor_over_relaxation_time_1e10_W_per_m_K2_s": {"300 K": 8.6, "600 K": 13, "900 K": 14}, "doping_at_that_power_factor_per_cm3": {"300 K": 4e+20, "600 K": 9e+20, "900 K": 1e+21}, "seebeck_coefficient_at_that_power_factor_microvolt_per_K": {"300 K": 170, "600 K": 187, "900 K": 232}, "gap_of_these_bands_eV": 4.39}, "structure": {"cell": {"a": 5.249, "b": 7.129, "c": 8.955, "beta": 124.51}, "sites": [["Ge", "2a", 0, 0, 0], ["Te", "4e", 0.3, 0.1565, 0.7804], ["O", "4e", 0.1867, 0.0877, 0.2383], ["O", "4e", 0.2742, 0.7076, 0.588], ["O", "4e", 0.2882, 0.1477, 0.9887]], "relaxed_in": "r²SCAN", "starting_structure": "a measured one from the Crystallography Open Database"}, "ground_state": {"method": "r²SCAN", "program": "dft", "energy_above_hull_meV_per_atom": 0, "magnetic_order": "none"}, "notes_on_the_results": {"notes": ["The bands have a gap of 4.39 eV, against a gap of 4.48 eV without spin–orbit coupling.", "Within 0.3 eV of their top, the valence bands have maxima at a point near k = (0, 0.32, 0) (2 valleys), at a point near k = (0.03, 0, −0.36) (2 valleys, 0.16 eV lower), at a point near k = (0.1, 0.08, 0.36) (2 valleys, 0.22 eV lower), at a point near k = (0.1, 0, 0.05) (2 valleys, 0.27 eV lower) and further off at other points. Here k is in the reciprocal axes of the conventional cell. Valleys with a barrier of under 15 meV between them count as one.", "The highest power factor is sought among the dopings of 10¹⁷ to 10²¹ per cm³ that give the coefficient the carriers' own sign, and leave the Fermi level within 0.5 eV of the gap. At 900 K it is still rising at one of those limits."], "on_the_method": {"known_error": "In our only tests with gaps over 1 eV in r²SCAN, on three oxides and TiCoSb, whose gaps reach 2.2 eV, it fell short of all 14 measured coefficients, typically by a third."}}, "run_times": {"this_property": ["r²SCAN+SOC single point with band energies, 4 runs (18 atoms, 36 k-points): from 16 s (bands at 21 k-points) to 52 s (bands at 122 k-points) on 16 vCPUs (AMD EPYC), summing to 2.4 min.", "BoltzTraP2, band interpolation and Boltzmann transport (18 atoms, 18 bands, 273 irreducible k-points): 6 s on 4 vCPUs (Intel Xeon).", "BoltzTraP2, band interpolation and search for valleys (18 atoms, 18 bands, 273 irreducible k-points): 3 s on 4 vCPUs (Intel Xeon).", "Together these used 39 vCPU-minutes."]}}